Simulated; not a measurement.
{"formula": "NaLiGaI3", "space_group": "P2_1/m", "property": "Bader charges", "method": {"name": "r²SCAN+rVV10, with Bader's analysis of the density", "program": "our DFT code", "known_error": "In our tests on over 100 crystals, our DFT code's and VASP's mean charges of an element differed by 0.01 e in the median, and by about 0.3 e at most, in perchlorates, where our DFT code's match a calculation with all the electrons."}, "notes": ["Sites are numbered by element in the order of the structure's list, and are given only where an element's atoms differ by 0.05 e or more.", "A Bader charge is not an oxidation state: in a salt it's usually smaller, and in an alloy it also counts how the atoms share the space.", "Our own script averages the atoms' charges, and gives any maximum of the density on a bond between two like atoms of a non-metal or metalloid to those atoms.", "The values leave out spin–orbit coupling.", "The remaining notes are on the crystal's structure and ground state.", "The gap of a halide in r²SCAN+rVV10 is typically 25 to 35% too narrow, by our tests."], "caution": "The crystal's structure or ground state is in some doubt; see the notes after the results.", "structure": {"cell": {"a": 9.213, "b": 4.494, "c": 10.375, "beta": 100.88}, "sites": [["Na", "2e", 0.1688, 0.25, 0.1845], ["Li", "2e", 0.0921, 0.25, 0.597], ["Ga", "2e", 0.6525, 0.25, 0.149], ["I", "2e", 0.0865, 0.25, 0.8588], ["I", "2e", 0.5958, 0.25, 0.8426], ["I", "2e", 0.7897, 0.25, 0.4939]], "relaxed_in": "r²SCAN+rVV10", "starting_structure": "a calculated one from the Alexandria database"}, "values": {"mean_charges_e": {"Na": 0.88, "Li": 0.89, "Ga": 0.56, "I": -0.77}, "charges_of_unlike_sites_e": {"I1": -0.79, "I2": -0.66, "I3": -0.87}, "mean_basin_volumes_Å3": {"Na": 11.2, "Li": 4.0, "Ga": 24.9, "I": 53.9}}, "ground_state": {"method": "r²SCAN+rVV10", "program": "our DFT code", "energy_above_hull_meV_per_atom": 105, "magnetic_order": "none"}, "notes_on_the_results": {"notes": ["The basins leave out 4% of the cell, where the density is under 0.001 electrons per bohr³.", "The remaining notes are on the crystal's structure and ground state.", "The crystal's relaxation moved far from the starting structure."]}, "run_times": {"this_property": ["Our DFT code, r²SCAN+rVV10 single point with Bader charges (12 atoms, 100 k-points): 18 s on 16 vCPUs (Intel Xeon)."]}}